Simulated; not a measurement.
{"formula": "Li4Y3UTe8", "space_group": "R-3m", "property": "magnetic ordering temperature, exchange couplings and magnons", "method": {"name": "r²SCAN+rVV10 fit to collinear orders' energies, with a classical Monte Carlo", "program": "The DFT code and UppASD 6.0.2", "known_error": "Our tests had too few crystals with such spins to give its error."}, "notes": ["These values belong to the calculated collinear order, which may well not be the real one, and another order would have others.", "The couplings are from the energies of collinear orders, with the relaxed crystal held. 6 runs were made, in cells of up to 32 atoms. The k-meshes have 24 to 25 points.", "The Curie–Weiss temperature is much rougher than an ordering temperature, and can have the wrong sign where couplings compete.", "With the same couplings, quantum spins S would have mean-field and Curie–Weiss temperatures (S + 1)/S times as large as these classical ones.", "The remaining notes are on the crystal's structure and ground state.", "A partly filled 5f shell has several states in r²SCAN, and a calculation can end in one that is up to 0.1 eV per atom above the lowest, with another gap and another ranking of the magnetic orders.", "The ground state's moments on uranium are the spins alone, without the orbital moments that spin–orbit coupling brings. The real moments on uranium, and their order, may be quite different, or they may vanish.", "The ground state's band edges weren't searched for again with spin–orbit coupling, so its gap with that may be too wide. The ground state's two gaps alone don't show whether spin–orbit coupling has inverted the bands.", "With spin–orbit coupling a gap in r²SCAN+rVV10 is usually too narrow, unless the bands are inverted, so it needn't be nearer the real one than the gap without.", "r²SCAN+rVV10 can choose the wrong magnetic order, or give one to a crystal that really has none."], "caution": "Some of these results are doubtful; see the notes after them.", "values": {"neel_temperature_K": null}, "structure": {"cell": {"a": 8.699, "c": 21.082}, "sites": [["Li", "3a", 0, 0, 0], ["Li", "9e", 0.5, 0, 0], ["Y", "9d", 0.5, 0, 0.5], ["U", "3b", 0, 0, 0.5], ["Te", "6c", 0, 0, 0.2515], ["Te", "18h", 0.1637, 0.8363, 0.0806]], "relaxed_in": "r²SCAN+rVV10", "starting_structure": "a calculated one from the Alexandria database"}, "ground_state": {"method": "r²SCAN+rVV10", "program": "dft", "energy_above_hull_meV_per_atom": 9, "magnetic_order": "antiferromagnetic", "kind_of_order_is_decided_in_this_method": false}, "notes_on_the_results": {"notes": ["Because of the f moments of U, none of the figures below is given as a value.", "They are fitted to E = −Σ J e·e over pairs of unit vectors, so a positive J favours parallel spins. There are 2 couplings, out to 8.7 Å, which take in those of longer bonds. Of the couplings, 1 is too small to tell from none, and taken as none. The fit misses the energies by 0.15 meV per spin, where those energies span 14 meV per spin. So large a misfit could hide weak couplings that matter, so the results are rough. The spins are U 3.0 μB, by the orders' net moments. Spin–orbit coupling is left out, and the functional describes the f moments of U badly, so what follows may be far from the truth.", "The chief couplings in meV, each with the first atom's number of such neighbours and how their spins lie: U–U −3.42 (6 at 8.70 Å, 67% opposed).", "All of one atom's couplings add up to: U +6.84 meV. In such a sum each counts as positive where it favours this order. In the model, parallel spins lie 14 meV per spin above this order, with the structure held.", "Cooled in UppASD, the model ends in a spiral or canted state, 1.7 meV per spin below this order. That gain is 33.3% of the cooled state's energy. In that state the U–U pairs at 8.70 Å that are parallel in this order have a mean cosine of −0.53, and the U–U pairs at 8.70 Å that are opposed in this order have a mean cosine of −0.49.", "In a classical Monte Carlo (UppASD) the cooled state orders at 12 K, against 40 K in mean field. That state isn't the collinear order that was calculated. In one direction its order has next to no stiffness, since its layers or chains are hardly coupled or since couplings cancel, and a lone layer or chain of such spins never quite orders. So the Monte Carlo's figure is only an estimate: the temperature at which the order spreads across the finite sample that was simulated, or across one of its layers. Whether and where the real crystal orders would depend on its anisotropy and on quantum fluctuations, which are left out. The Curie–Weiss temperature is −79 K for these classical spins.", "The remaining notes are on the crystal's structure and ground state.", "In r²SCAN+rVV10, a gap as narrow as this crystal's is often half the real one, or less."]}, "run_times": {"this_property": ["r²SCAN+rVV10 single point, 6 runs (32 atoms, spin-polarised): from 39 s (25 k-points) to 20 min (24 k-points) on 16 vCPUs, summing to 37 min.", "UppASD, classical Heisenberg Monte Carlo temperature scan with the model's ground state (2 spins and 6 couplings per cell, supercells of some thousands of spins): 62 s on 16 vCPUs (AMD EPYC).", "Together these used 10 vCPU-hours."]}}